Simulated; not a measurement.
{"formula": "FeNiRhZn", "space_group": "F-43m", "property": "Bader charges", "method": {"name": "r²SCAN, with Bader's analysis of the density", "program": "our DFT code", "known_error": "In our tests on over 100 crystals, our DFT code's and VASP's mean charges of an element differed by 0.01 e in the median, and by about 0.3 e at most, in perchlorates, where our DFT code's match a calculation with all the electrons."}, "notes": ["A Bader charge is not an oxidation state: in a salt it's usually smaller, and in an alloy it also counts how the atoms share the space.", "Our own script averages the atoms' charges, and gives any maximum of the density on a bond between two like atoms of a non-metal or metalloid to those atoms.", "Electrons between the atoms, as in an electride, count as an atom's unless the density has a maximum there.", "The remaining notes are on the crystal's structure and ground state.", "r²SCAN puts the magnetic metals Cr, Fe and Co too low in energy beside many of their compounds, so one that has been made can seem unstable, most of all where that element is among its competing phases.", "r²SCAN can give a metal moments that are too large, or that the real one lacks, and can choose the wrong order."], "structure": {"cell": {"a": 5.851}, "sites": [["Fe", "4a", 0, 0, 0], ["Ni", "4c", 0.25, 0.25, 0.25], ["Rh", "4d", 0.75, 0.75, 0.75], ["Zn", "4b", 0.5, 0.5, 0.5]], "relaxed_in": "r²SCAN", "starting_structure": "a calculated one from the Alexandria database"}, "values": {"mean_charges_e": {"Fe": 0.6, "Ni": -0.17, "Rh": -0.75, "Zn": 0.31}, "mean_basin_volumes_Å3": {"Fe": 10.6, "Ni": 12.1, "Rh": 16.6, "Zn": 10.8}}, "ground_state": {"method": "r²SCAN", "program": "our DFT code", "energy_above_hull_meV_per_atom": 26, "magnetic_order": "ferromagnetic"}, "run_times": {"this_property": ["Our DFT code, r²SCAN single point with Bader charges (4 atoms, 16×16×16 k-mesh, spin-polarised): 51 s on 4 vCPUs (AMD EPYC)."]}}